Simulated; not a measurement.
{"formula": "KPb2SbCl8", "space_group": "P2/m", "property": "Bader charges", "method": {"name": "r²SCAN+rVV10, with Bader's analysis of the density", "program": "our DFT code", "known_error": "In our tests on over 100 crystals, our DFT code's and VASP's mean charges of an element differed by 0.01 e in the median, and by about 0.3 e at most, in perchlorates, where our DFT code's match a calculation with all the electrons."}, "notes": ["A Bader charge is not an oxidation state: in a salt it's usually smaller, and in an alloy it also counts how the atoms share the space.", "Our own script averages the atoms' charges, and gives any maximum of the density on a bond between two like atoms of a non-metal or metalloid to those atoms.", "The values leave out spin–orbit coupling.", "The remaining notes are on the crystal's structure and ground state.", "Without spin–orbit coupling, the gap in r²SCAN+rVV10 of a halide of Tl or Pb is typically about 10% too narrow.", "With spin–orbit coupling a gap in r²SCAN+rVV10 is usually too narrow, so it needn't be nearer the real one than the gap without."], "structure": {"cell": {"a": 6.482, "b": 8.695, "c": 6.632, "beta": 90.48}, "sites": [["K", "1a", 0, 0, 0], ["Pb", "2l", 0.5, 0.2493, 0.5], ["Sb", "1b", 0, 0.5, 0], ["Cl", "2m", 0.2599, 0, 0.6251], ["Cl", "2n", 0.2268, 0.5, 0.6649], ["Cl", "4o", 0.2464, 0.2809, 0.1418]], "relaxed_in": "r²SCAN+rVV10", "starting_structure": "a calculated one from the Alexandria database"}, "values": {"mean_charges_e": {"K": 0.86, "Pb": 1.35, "Sb": 1.73, "Cl": -0.66}, "mean_basin_volumes_Å3": {"K": 20.8, "Pb": 24.9, "Sb": 18.6, "Cl": 34.4}}, "ground_state": {"method": "r²SCAN+rVV10", "program": "our DFT code", "energy_above_hull_meV_per_atom": 76, "magnetic_order": "none"}, "notes_on_the_results": {"notes": ["The basins leave out 3% of the cell, where the density is under 0.001 electrons per bohr³."]}, "run_times": {"this_property": ["Our DFT code, r²SCAN+rVV10 single point with Bader charges (12 atoms, 96 k-points): 11 s on 16 vCPUs (Intel Xeon)."]}}